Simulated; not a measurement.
{"series": "Loss of X from Sn(NH2)X3 as a radical, in the gas", "what_changes": "the ligand X", "about": "These values are gathered from the members' own records, and the series may have further members that aren't given here. A pair of members is compared in the methods that have both. The methods disagree on it if two put it in opposite orders, each by more than any stated margin, and it's otherwise too close to tell if one is within that margin. Signs are counted likewise. A percentage is null where the mean size is within the margin. Agreement between methods doesn't show that they're right.", "quantities": [{"quantity": "the reaction's enthalpy at 298 K, in kJ/mol", "methods_and_checks": ["Single points, in Gaussian bases, on PBE0-D3(BJ) structures, with shared vibrational and spin–orbit terms. CCSD(T) is in a triple-zeta basis, with MP2's correction to quadruple zeta. A member may never have been made. The check that follows covers only the members that are marked as within it. On 36 measured main-group bond enthalpies (nearly all to H, halogens or alkyls, and none of them to Ga or In), ωB97M-V is off by a mean of 10 kJ/mol (3.1%), and passes the marks that were set beforehand."], "members": [{"member": "SnH3(NH2) (X = H)", "note": "It's within the check.", "ωB97M-V": 303.8, "PBE0-D3(BJ)": 290.9, "r²SCAN-D4": 288.4, "ωB97M(2)": 307.2, "CCSD(T)": 308.1}, {"member": "SnMe3(NH2) (X = Me)", "note": "It's within the check.", "ωB97M-V": 282.7, "PBE0-D3(BJ)": 271.5, "r²SCAN-D4": 250.2, "ωB97M(2)": 287.6, "CCSD(T)": 283.6}, {"member": "SnCl3(NH2) (X = Cl)", "note": "It's within the check.", "ωB97M-V": 353.5, "PBE0-D3(BJ)": 344.3, "r²SCAN-D4": 339.9, "ωB97M(2)": 356.2, "CCSD(T)": 350.1}, {"member": "Sn(NH2)(NMe2)3 (X = NMe2, dimethylamido)", "ωB97M-V": 240.0, "PBE0-D3(BJ)": 214.9, "r²SCAN-D4": 186.2, "ωB97M(2)": 247.3, "CCSD(T)": 246.9}], "agreement": {"margin": 4.0, "all methods": {"on_each_member's_sign": {"agree": 4, "disagree": 0}, "on_each_pair's_order": {"agree": 6, "disagree": 0}}, "PBE0-D3(BJ) against ωB97M-V": {"on_each_member's_sign": {"agree": 4, "disagree": 0}, "on_each_pair's_order": {"agree": 6, "disagree": 0}, "mean_difference": -14.6, "mean_absolute_difference_as_percent_of_the_mean_size": 4.9, "mean_absolute_difference_in_changes_between_members_as_percent_of_their_mean_size": 13.7}, "r²SCAN-D4 against ωB97M-V": {"on_each_member's_sign": {"agree": 4, "disagree": 0}, "on_each_pair's_order": {"agree": 6, "disagree": 0}, "mean_difference": -28.8, "mean_absolute_difference_as_percent_of_the_mean_size": 9.8, "mean_absolute_difference_in_changes_between_members_as_percent_of_their_mean_size": 38.1}, "ωB97M(2) against ωB97M-V": {"on_each_member's_sign": {"agree": 4, "disagree": 0}, "on_each_pair's_order": {"agree": 6, "disagree": 0}, "mean_difference": 4.58, "mean_absolute_difference_as_percent_of_the_mean_size": 1.6, "mean_absolute_difference_in_changes_between_members_as_percent_of_their_mean_size": 4.2}, "CCSD(T) against ωB97M-V": {"on_each_member's_sign": {"agree": 4, "disagree": 0}, "on_each_pair's_order": {"agree": 6, "disagree": 0}, "mean_difference": 2.18, "mean_absolute_difference_as_percent_of_the_mean_size": 1.3, "mean_absolute_difference_in_changes_between_members_as_percent_of_their_mean_size": 9.5}}}, {"quantity": "the length of the bond that breaks, in Å", "methods_and_checks": ["Relaxed in PBE0-D3(BJ), in the DFT code. On 33 measured gas-phase bond lengths, PBE0-D3(BJ) is off by a mean of 0.009 Å (0.5%), and passes the marks that were set beforehand."], "members": [{"member": "SnH3(NH2) (X = H)", "PBE0-D3(BJ)": 1.718}, {"member": "SnMe3(NH2) (X = Me)", "PBE0-D3(BJ)": 2.152}, {"member": "SnCl3(NH2) (X = Cl)", "PBE0-D3(BJ)": 2.312}, {"member": "Sn(NH2)(NMe2)3 (X = NMe2, dimethylamido)", "PBE0-D3(BJ)": 2.02}]}]}